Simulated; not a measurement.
{"formula": "C14H12Cl3N5Os", "space_group": "C2/c", "property": "relaxed structure and formation energy", "method": {"name": "r²SCAN+rVV10", "program": "dft", "known_error": "On molecular and organic crystals with hydrogen in our tests, none with a Hubbard U, it put 14 formation energies 0.1 eV per atom below their measured enthalpies, and made volumes 5% too small, on average. Its competing phases and elements may have used any of our builds. Put on one zero, their energies agreed within 0.13 meV per atom in nine of ten, but about one magnetic run in fifty ended in another state."}, "notes": ["The values with spin–orbit coupling rest on a further run, with no atom moved. All the others leave it out.", "The hull is built from a list of measured and predicted phases of these elements, in the same method. Most of those were relaxed by a learned potential and then loosely by DFT, which in a few left the potential's cell as it was.", "In our tests the cohesive energies of 22 transition metals missed by 0.4 eV per atom on average, and a compound carries its elements' errors in proportion.", "The formation energy leaves out zero-point energy, which matters with so much hydrogen, and in our tests those of compounds rich in N–H bonds lay 0.06 to 0.19 eV per atom below their measured enthalpies.", "The cohesive energy is relative to free atoms, and not to free molecules.", "An organic compound can lie far above the hull and still keep, since its bonds change only over high barriers.", "The groups are judged by their atoms' distances, and leave out bonds to metals.", "A label such as C1 counts that element's sites, in the structure's order.", "The formation energy is relative to hcp Os, graphite, N₂ molecules, H₂ molecules and Cl₂ molecules.", "Our list of phases has no other structure of this formula, so none was compared."], "caution": "Some of these results are doubtful; see the notes after them.", "structure": {"cell": {"a": 14.286, "b": 12.387, "c": 9.171, "beta": 102.95}, "sites": [["Os", "4e", 0, 0.1995, 0.25], ["C", "8f", 0.0909, 0.389, 0.9515], ["C", "8f", 0.1263, 0.3321, 0.8467], ["C", "8f", 0.1521, 0.4502, 0.0644], ["C", "8f", 0.2123, 0.2065, 0.2298], ["C", "8f", 0.2144, 0.1011, 0.0317], ["C", "8f", 0.2256, 0.3375, 0.8539], ["C", "8f", 0.2503, 0.0438, 0.9244], ["N", "4e", 0, 0.3314, 0.25], ["N", "8f", 0.1227, 0.1753, 0.1699], ["N", "8f", 0.1238, 0.1119, 0.0501], ["H", "8f", 0.0149, 0.3857, 0.9502], ["H", "8f", 0.0619, 0.0833, 0.9839], ["H", "8f", 0.0804, 0.2832, 0.7618], ["H", "8f", 0.1211, 0.4922, 0.1461], ["H", "8f", 0.2028, -0.001, 0.8371], ["H", "8f", 0.2274, 0.2566, 0.3284], ["Cl", "4e", 0, 0.9898, 0.25], ["Cl", "8f", 0.0936, 0.1763, 0.4948]], "relaxed_in": "r²SCAN+rVV10", "before_relaxation": {"source": "a measured one from the Crystallography Open Database", "space_group": "C2/c", "cell": {"a": 14.422, "b": 13.237, "c": 9.074, "beta": 102.82}, "sites": [["Os", "4e", 0, 0.1896, 0.25], ["C", "8f", 0.0943, 0.3864, 0.957], ["C", "8f", 0.129, 0.3359, 0.85], ["C", "8f", 0.1551, 0.4413, 0.0736], ["C", "8f", 0.2116, 0.1987, 0.2282], ["C", "8f", 0.2137, 0.1051, 0.0253], ["C", "8f", 0.2283, 0.3403, 0.8585], ["C", "8f", 0.2486, 0.0528, 0.9142], ["N", "4e", 0, 0.3119, 0.25], ["N", "8f", 0.1224, 0.1695, 0.1691], ["N", "8f", 0.1232, 0.1144, 0.0432], ["H", "8f", 0.0293, 0.3849, 0.9534], ["H", "8f", 0.0738, 0.0891, 0.9838], ["H", "8f", 0.0888, 0.2997, 0.7739], ["H", "8f", 0.1286, 0.4746, 0.1447], ["H", "8f", 0.2089, 0.0165, 0.8375], ["H", "8f", 0.2305, 0.2388, 0.3137], ["Cl", "4e", 0, 0.9967, 0.25], ["Cl", "8f", 0.0934, 0.1713, 0.4972]]}}, "values": {"formation_energy_eV_per_atom": -0.067, "energy_above_hull_meV_per_atom": 299, "cohesive_energy_eV_per_atom": 4.99, "band_gap_eV": 1.97, "gap_is_direct": true, "least_direct_gap_eV": 1.97, "density_g_per_cm3": 2.3, "volume_Å3_per_atom": 11.3, "magnetic_order": "none", "formation_energy_with_spin_orbit_eV_per_atom": -0.066, "band_gap_with_spin_orbit_eV": 1.92, "least_direct_gap_with_spin_orbit_eV": 1.92, "covalent_groups_of_non_metals_per_formula_unit": {"C7H6N2": 2}, "dimensions_of_bonding": 0, "is_polar": false, "nearest_neighbours_Å": {"N–H": 1.02, "C–H": 1.08, "C–N": 1.33, "C–C": 1.38, "Os–N": 1.63, "H–Cl": 2.31, "Os–Cl": 2.36}, "neighbours": {"Os": "3 N (1 at 1.63 and 2 at 2.07 Å) and 3 Cl (2 at 2.36 and 1 at 2.60 Å) [OsN₃Cl₃ octahedron, uneven bonds, angles 82 to 98°]", "C1, C2, C3 and C7": "1 H at 1.08 Å and 2 C at 1.38 to 1.42 Å (C–C–C 116 to 122°)", "C4": "1 H at 1.08 Å, 1 N at 1.33 Å and 1 C at 1.41 Å (N–C–C 109°)", "C5": "1 N at 1.35 Å and 2 C at 1.40 and 1.42 Å", "C6": "3 C (2 at 1.41 and 1 at 1.42 Å)", "N1": "1 Os at 1.63 Å", "N2": "1 C at 1.33 Å, 1 N at 1.35 Å (C–N–N 109°) and 1 Os at 2.07 Å", "N3": "1 H at 1.02 Å, 1 C at 1.35 Å and 1 N at 1.35 Å (C–N–N 110°)", "H1, H3, H4, H5 and H6": "1 C at 1.08 Å", "H2": "1 N at 1.02 Å, facing 1 Cl at 2.31 Å (N–H···Cl 142°)", "Cl1": "2 H at 2.31 Å (bonded to other atoms) and 1 Os at 2.60 Å", "Cl2": "1 Os at 2.36 Å"}, "lowest_mixture_of_other_formulas": [{"formula": "NH4Cl", "space_group": "P-43m", "share_of_atoms": 0.514, "formation_energy_eV_per_atom": -0.706, "structure_is_from": "the Materials Project"}, {"formula": "C", "share_of_atoms": 0.4}, {"formula": "N2", "space_group": "P4_2/mnm", "share_of_atoms": 0.057, "formation_energy_eV_per_atom": -0.047, "structure_is_from": "the Materials Project"}, {"formula": "Os", "share_of_atoms": 0.029}], "energy_above_that_mixture_meV_per_atom": 299}, "measured": ["Measured at an unlisted temperature: a = 14.422 Å, b = 13.237 Å, c = 9.074 Å and β = 102.82° (Ni et al., Chemical Science, 2012; COD 1515228). The relaxed volume is 6.4% smaller. In the measured cell, the relaxed fractional coordinates put every atom within 0.28 Å of its measured place."], "notes_on_the_results": {"notes": ["DFT reaches this structure both by itself and after a learned potential has taken the relaxation's first steps. No distortion of lower symmetry was looked for, except any that an order of spins or orbitals brings, so the crystal may be unstable against one.", "Its volume ends 6% smaller and its cell's b ends 6% shorter than in the measured structure from which it began. The calculation leaves out thermal and zero-point expansion.", "The strongest bonds, judged by their lengths, form separate OsC₁₄N₅H₁₂Cl₃ groups, and the shortest contact between those is H–H at 2.26 Å. Between atoms other than H it is N–Cl at 3.18 Å.", "No moments survive from a start with parallel spins.", "The band gap is direct, at the zone-boundary point k = (1, 0, 0). Here k is in the reciprocal axes of the conventional cell.", "In our tests on crystals of molecules, so narrow a gap in r²SCAN+rVV10 was typically 25 to 40% narrower than HSE06's."]}, "run_times": {"relaxation_and_ground_state": ["The learned potential PET-MAD, first guess at the structure, which DFT may not use (70 atoms): 48 s on 4 vCPUs (AMD EPYC).", "r²SCAN+rVV10 single point, 3 runs (70 atoms, 12 k-points): from 7 s to 24 s (spin-polarised) on 16 vCPUs, summing to 40 s.", "r²SCAN+rVV10 relaxation, 5 runs (70 atoms): from 10 s (12 k-points, 2 steps) to 33 s (12 k-points, 17 steps) on 16 vCPUs (AMD EPYC), summing to 98 s.", "r²SCAN+rVV10 single point with band energies, 3 runs (70 atoms, 12 k-points): from 14 s (bands at 17 k-points) to 26 s (bands at 58 k-points) on 16 vCPUs (AMD EPYC), summing to 55 s.", "r²SCAN+rVV10+SOC single point with band energies (70 atoms, 12 k-points, bands at 10 k-points): 22 s on 16 vCPUs (AMD EPYC).", "Together these used 61 vCPU-minutes."]}}